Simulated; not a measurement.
{"formula": "Ag2Mn3(P2O7)2", "space_group": "P-1", "property": "magnetic ordering temperature, exchange couplings and magnons", "method": {"name": "r²SCAN+U (U = 1.7 eV on Mn) fit to collinear orders' energies, with a classical Monte Carlo", "program": "The DFT code and UppASD 6.0.2", "known_error": "On oxides and fluorides with a U it was mostly too low, and came within a quarter of the measured ordering temperature for 7 of 9 in our first test but only 1 of 11 in a second, where it gave 0.1 to 2 times the measured one, and it was far too high for a ferromagnetic iodide."}, "notes": ["The couplings are from the energies of collinear orders, with the relaxed crystal held. 62 runs were made, in cells of up to 92 atoms. The k-meshes have 12 to 24 points.", "The magnons are from linear spin-wave theory without anisotropy.", "The Curie–Weiss temperature is much rougher than an ordering temperature, and can have the wrong sign where couplings compete.", "A coupling's neighbours are the number of such pairs that an atom of its first site has, on average.", "With the same couplings, quantum spins S would have mean-field and Curie–Weiss temperatures (S + 1)/S times as large as these classical ones.", "With a U the couplings and magnons may still be too strong. Classical spins order too low, which can hide that in the temperature.", "An element's sites are numbered as they come in the structure.", "The remaining notes are on the crystal's structure and ground state.", "In our tests on oxides of divalent Mn or Ni, the gap in r²SCAN with a U was mostly too narrow, by up to 1.8 eV.", "r²SCAN+U can choose the wrong magnetic order, or give one to a crystal that really has none."], "caution": "Some of these results are doubtful; see the notes after them.", "structure": {"cell": {"a": 5.401, "b": 6.603, "c": 16.377, "alpha": 80.62, "beta": 81.73, "gamma": 72.74}, "sites": [["Ag", "2i", 0.082, 0.2785, 0.3711], ["Ag", "2i", 0.3876, 0.7396, 0.5227], ["Mn", "2i", 0.2404, 0.0326, 0.1633], ["Mn", "2i", 0.3344, 0.7105, 0.9253], ["Mn", "2i", 0.4833, 0.3736, 0.6937], ["P", "2i", 0.0874, 0.237, 0.583], ["P", "2i", 0.1257, 0.557, 0.1801], ["P", "2i", 0.222, 0.2178, 0.9603], ["P", "2i", 0.3319, 0.9056, 0.7195], ["O", "2i", 0.0188, 0.6762, 0.0938], ["O", "2i", 0.0788, 0.1585, 0.044], ["O", "2i", 0.1096, 0.0532, 0.6626], ["O", "2i", 0.0959, 0.472, 0.7566], ["O", "2i", 0.1741, 0.8578, 0.801], ["O", "2i", 0.1902, 0.1235, 0.5061], ["O", "2i", 0.2026, 0.6492, 0.4108], ["O", "2i", 0.2558, 0.3784, 0.5937], ["O", "2i", 0.2746, 0.6996, 0.2038], ["O", "2i", 0.3107, 0.3445, 0.1581], ["O", "2i", 0.368, 0.3803, 0.964], ["O", "2i", 0.3936, 0.0244, 0.9202], ["O", "2i", 0.4658, 0.7115, 0.6735], ["O", "2i", 0.4772, 0.9684, 0.2742]], "relaxed_in": "r²SCAN+U (U = 1.7 eV on Mn)", "starting_structure": "a measured one from the Crystallography Open Database"}, "values": {"neel_temperature_K": 9.9, "mean_field_temperature_K": 15, "curie_weiss_temperature_K": -5.2, "model_keeps_the_order": true, "magnon_bandwidth_meV": 2.2, "fastest_magnon_speed_km_per_s": 0.61, "slowest_magnon_speed_km_per_s": 0.17, "mean_spins_with_what_they_induce_μB": {"Mn1": 5.0, "Mn2": 5.0, "Mn3": 5.0}, "chief_couplings": [{"pair": "Mn1–Mn2", "distance_Å": 3.29, "neighbours": 1, "spins": "opposed", "J_meV": -0.33}, {"pair": "Mn1–Mn2", "distance_Å": 3.46, "neighbours": 1, "spins": "parallel", "J_meV": 0.86}, {"pair": "Mn1–Mn2", "distance_Å": 4.63, "neighbours": 1, "spins": "parallel", "J_meV": -0.02}, {"pair": "Mn1–Mn2", "distance_Å": 5.11, "neighbours": 1, "spins": "parallel", "J_meV": -0.08}, {"pair": "Mn1–Mn2", "distance_Å": 5.53, "neighbours": 1, "spins": "opposed", "J_meV": -0.02}, {"pair": "Mn1–Mn2", "distance_Å": 6.58, "neighbours": 1, "spins": "opposed", "J_meV": -0.25}, {"pair": "Mn1–Mn2", "distance_Å": 6.78, "neighbours": 1, "spins": "parallel", "J_meV": -0.02}, {"pair": "Mn1–Mn2", "distance_Å": 6.96, "neighbours": 1, "spins": "opposed", "J_meV": -0.01}, {"pair": "Mn1–Mn3", "distance_Å": 3.39, "neighbours": 1, "spins": "parallel", "J_meV": 0.68}, {"pair": "Mn1–Mn3", "distance_Å": 5.23, "neighbours": 1, "spins": "parallel", "J_meV": 0.02}, {"pair": "Mn1–Mn3", "distance_Å": 5.43, "neighbours": 1, "spins": "opposed", "J_meV": -0.76}, {"pair": "Mn1–Mn3", "distance_Å": 5.53, "neighbours": 1, "spins": "opposed", "J_meV": -0.25}, {"pair": "Mn2–Mn2", "distance_Å": 3.61, "neighbours": 1, "spins": "parallel", "J_meV": 0.83}, {"pair": "Mn2–Mn2", "distance_Å": 5.1, "neighbours": 1, "spins": "parallel", "J_meV": -0.07}, {"pair": "Mn2–Mn2", "distance_Å": 5.29, "neighbours": 1, "spins": "opposed", "J_meV": -0.92}, {"pair": "Mn2–Mn2", "distance_Å": 5.4, "neighbours": 2, "spins": "opposed", "J_meV": 0.02}, {"pair": "Mn2–Mn2", "distance_Å": 5.67, "neighbours": 1, "spins": "opposed", "J_meV": -0.1}, {"pair": "Mn2–Mn2", "distance_Å": 6.6, "neighbours": 2, "spins": "opposed", "J_meV": -0.25}, {"pair": "Mn1–Mn1", "distance_Å": 5.4, "neighbours": 2, "spins": "opposed", "J_meV": 0.04}, {"pair": "Mn1–Mn1", "distance_Å": 5.69, "neighbours": 1, "spins": "opposed", "J_meV": -0.37}, {"pair": "Mn1–Mn1", "distance_Å": 6.6, "neighbours": 2, "spins": "opposed", "J_meV": -0.3}, {"pair": "Mn3–Mn3", "distance_Å": 5.4, "neighbours": 2, "spins": "opposed", "J_meV": -0.2}, {"pair": "Mn3–Mn3", "distance_Å": 6.28, "neighbours": 1, "spins": "opposed", "J_meV": -0.04}, {"pair": "Mn3–Mn3", "distance_Å": 6.6, "neighbours": 2, "spins": "opposed", "J_meV": -0.27}, {"pair": "Mn2–Mn3", "distance_Å": 6.51, "neighbours": 1, "spins": "parallel", "J_meV": -0.02}, {"pair": "Mn2–Mn3", "distance_Å": 6.75, "neighbours": 1, "spins": "opposed", "J_meV": -0.5}, {"pair": "Mn2–Mn3", "distance_Å": 7.15, "neighbours": 1, "spins": "opposed", "J_meV": -0.02}]}, "ground_state": {"method": "r²SCAN+U", "program": "dft", "energy_above_hull_meV_per_atom": 0, "magnetic_order": "antiferromagnetic"}, "notes_on_the_results": {"notes": ["They are fitted to E = −Σ J e·e over pairs of unit vectors, so a positive J favours parallel spins. There are 34 couplings, out to 7.2 Å, which take in those of longer bonds. Of the couplings, 7 are too small to tell from none, and taken as none. The fit misses the energies by 0.01 meV per spin, where those energies span 3.4 meV per spin.", "All of one atom's couplings add up to: Mn1 +3.96, Mn2 +4.10, Mn3 +3.19 meV. In such a sum each counts as positive where it favours this order. In the model, parallel spins lie 2.5 meV per spin above this order, with the structure held.", "In the model this order is stable against every small turn, so no spiral, canting or other order lies lower.", "In one direction its order has next to no stiffness, since its layers or chains are hardly coupled or since couplings cancel, and a lone layer or chain of such spins never quite orders. So the Monte Carlo's figure is only an estimate: the temperature at which the order spreads across the finite sample that was simulated, or across one of its layers. Whether and where the real crystal orders would depend on its anisotropy and on quantum fluctuations, which are left out."]}, "run_times": {"this_property": ["r²SCAN+U single point, 62 runs (spin-polarised): from 18 s (46 atoms, 24 k-points) to 1.7 min (92 atoms, 12 k-points) on 16 vCPUs (AMD EPYC), summing to 59 min.", "UppASD, classical Heisenberg Monte Carlo temperature scan with the model's ground state and spin waves (12 spins and 96 couplings per cell, supercells of some thousands of spins): 68 s on 16 vCPUs (AMD EPYC).", "Together these used 16 vCPU-hours."]}}